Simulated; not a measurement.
{"formula": "Ni2Sc2O7", "space_group": "Fd-3m", "property": "point defect", "of": {"defect": "O vacancy", "site": ["O", "48f", 0.335, 0.125, 0.125]}, "method": {"name": "r²SCAN supercell at one k-point, searched from several starting structures in PBEsol, corrected for its size, and set against HSE06's band edges", "program": "VASP 6.6.1, with our DFT code for the band edges and the permittivity, and pydefect 0.10.1 for the correction", "known_error": "Seven anion vacancies' levels were 0.6 eV from measured ones on average; formation energies were 0.5 eV off for Schottky and Frenkel pairs, nearly all in halides, and a like calculation of neutral oxygen vacancies was 0.8 eV off."}, "caution": "Some of these results are doubtful; see the notes after them.", "values": {"host_band_gap_eV": 2.0, "stable_charges": [2, 1, 0], "transition_levels": [{"charges": "+2/+1", "above_valence_band_eV": 0.96, "below_conduction_band_eV": 1.04}, {"charges": "+1/0", "above_valence_band_eV": 1.09, "below_conduction_band_eV": 0.91}], "formation_energy_with_fermi_level_at_valence_band_top_eV": {"+2": -0.99, "+1": -0.03, "0": 1.07}, "formation_energy_with_fermi_level_in_mid_gap_eV": 0.98, "growth_for_these_energies": {"chemical_potentials_from_elements_at_0_K_eV": {"O": -0.34}, "in_equilibrium_with": ["solid Sc₂O₃ from the Materials Project", "solid Ni₃O₄ (structure by analogy)"]}, "unpaired_electrons": {"+2": 0, "+1": 1, "0": 2}, "capture_of_a_carrier": {"charge_before": 2, "captures": "electron", "zero_phonon_line_eV": 1.04, "relaxation_energy_eV": 0.17, "mean_phonon_energy_meV": 57, "huang_rhys_factor": 3.0, "classical_barrier_to_nonradiative_capture_eV": 1.09, "emission_peak_if_radiative_eV": 0.87, "emission_width_at_300_K_eV": 0.26}}, "structure": {"origin_choice": 2, "cell": {"a": 9.449}, "sites": [["Ni", "16c", 0, 0, 0], ["Sc", "16d", 0.5, 0.5, 0.5], ["O", "8b", 0.375, 0.375, 0.375], ["O", "48f", 0.335, 0.125, 0.125]], "relaxed_in": "r²SCAN", "starting_structure": "a guess, made by putting other elements into another crystal's structure, and relaxing or resizing it with learned potentials"}, "ground_state": {"method": "r²SCAN", "program": "our DFT code", "energy_above_hull_meV_per_atom": 0, "magnetic_order": "none"}, "notes_on_the_results": {"notes": ["Charges from +2 to −2 were calculated, in a supercell of 88 atoms whose images lie 9.4 Å apart. There, at one mean-value k-point, away from Γ, VASP relaxed 15 defect structures with PBEsol, and then, with r²SCAN, the best at each charge that the defect held. A relaxation stops, often at its first step in the second functional, once it is predicted to gain under 4 meV more in the first or 8 meV in the second, and that gain is counted. One that runs out of steps may have up to 50 meV left. The size correction (after Kumagai and Oba) uses a static permittivity of 22. Of two sites it is on the one that is lowest at a charge of +2, by 2.01 eV in PBEsol. Its other charges were started only there, and on another site its levels may differ.", "Aligned by the mean electrostatic potential, HSE06's valence-band top lies 0.70 eV below r²SCAN's, and its conduction-band bottom 0.39 eV above r²SCAN's, whose gap is 0.91 eV with the supercell's settings. Unless it is said below, a deep level stays put while those edges move, so its depth changes by that edge's shift.", "At a charge of +2, its 2 nearest Ni (at first 1.85 Å away) move about 0.1 Å outwards. At a charge of +1, with one unpaired electron and 67% of the atoms' spin on two Ni, its 2 nearest Ni (at first 1.85 Å away) move about 0.05 Å outwards. At a charge of 0, with two unpaired electrons and 70% of the atoms' spin on two Ni, its 2 nearest Ni (at first 1.85 Å away) move by under 0.05 Å on average.", "By these energies the crystal can't form from O₂ at 1000 K and 1 bar (−1.10 eV for O), so the growth that needs the least of that gas is taken, whether or not it is the best.", "At a charge of +2 the defect can capture an electron from the conduction-band bottom, which frees 1.04 eV. The atoms then move, by 0.9 amu^½ Å in mass-weighted distance, and give 0.17 eV to phonons, so the emission peaks at 0.87 eV. Of that relaxation, 0.06 eV is the correction for the cell's size, mostly for the ions' polarisation beyond it. The motion and its forces are only those within the cell. By the forces that set off that motion, the phonons' mean energy is 57 meV, and so the Huang–Rhys factor is 3.0. That makes the band 0.23 eV wide at half its height in the cold, and 0.26 eV at 300 K. The two states' parabolas cross 1.1 eV up, which is the classical barrier to capture without light. Any error in HSE06's gap passes into these energies. Stiff modes rule the phonons' mean energy, so the Huang–Rhys factor is a lower bound. In our tests in GaN, this method's emission peaks were 0.15 to 0.9 eV too low.", "With the Fermi level less than 0.49 eV above the valence-band top its energy is below zero, so it would form until it had pushed the Fermi level back.", "The charge +1 is stable by only 0.07 eV, which is within this method's error, so it may not be stable at all. Each charge's spin was chosen at a k-point that splits degenerate levels, and in PBEsol unless another came close there, so a higher one may be the true one. The host's Ni may turn high-spin beside a defect, which wasn't sought, so lower states may have been missed.", "The remaining notes are on the crystal's structure and ground state.", "At its size, the gap in r²SCAN is typically 20 to 40% too narrow, by our tests, and can be under half the real one."]}, "run_times": {"this_property": ["Our DFT code, r²SCAN single point (22 atoms, 4×4×4 k-mesh): 8 s on 4 vCPUs (Intel Xeon).", "Our DFT code, HSE06 single point (22 atoms, 4×4×4 k-mesh): 49 s on 16 vCPUs (Intel Xeon).", "Our DFT code, r²SCAN single point with band energies (22 atoms, 5×5×5 k-mesh, bands at 4 k-points): 10 s on 4 vCPUs (Intel Xeon).", "Our DFT code, r²SCAN DFPT Γ-point phonons, permittivity and Born charges with their ground state (22 atoms, 5×5×5 k-mesh, further k-points of its own for the field's response): 97 s on 16 vCPUs (Intel Xeon).", "pydefect, finite-size charge corrections, 16 runs: 2 to 3 s each on 4 vCPUs (AMD EPYC), summing to 46 s.", "Its runs, timed or not, include those on the perfect crystal, and any on an element, but not those behind its hull of competing phases."]}}